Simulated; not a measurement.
{"formula": "RbTaO3", "space_group": "C2/m", "property": "Seebeck coefficient against doping and temperature", "of": {"carriers": "electrons"}, "method": {"name": "Boltzmann equation at a constant relaxation time, on HSE06's bands with spin–orbit coupling, as our own script fitted them to its levels and r²SCAN's", "program": "The DFT code and BoltzTraP2 26.3.1", "known_error": "In our only tests with gaps over 1 eV in r²SCAN, on three oxides and TiCoSb, whose gaps reach 2.2 eV, it fell short of all 14 measured coefficients, typically by a third. Our checks add no k-points between the lines that a note describes, so a value can occasionally be off by several times what they show, above all where many bands cross near an edge, as in a supercell."}, "notes": ["Each mass is that of one parabolic band with as many electrons and the same conductivity or Seebeck coefficient.", "While one sign of carrier conducts, the coefficient depends on how the relaxation time changes with energy, and not on its length. The second set of values has scattering in proportion to the density of states, which in doped crystals missed measurements by more, nearly always falling short, and sometimes had the wrong sign.", "The highest power factor is sought among the dopings of 10¹⁷ to 10²¹ per cm³ that give the coefficient the carriers' own sign, and leave the Fermi level within 0.5 eV of the gap.", "Doping only moves the Fermi level in the static crystal's bands, which is crude at 10²¹ per cm³. Phonon drag and polarons are left out, and whether the crystal can be so doped or so heated isn't calculated.", "The remaining notes are on the crystal's structure and ground state.", "In a wide-gap oxide of Ti, V, Nb, Ta, Mo or W, the gap in r²SCAN is typically 0 to 15% below the measured edge of absorption, by our tests."], "caution": "Some of these results are doubtful; see the notes after them.", "values": {"net_doping_per_cm3": [1e+18, 1e+19, 1e+20, 1e+21], "seebeck_coefficient_microvolt_per_K": {"300 K": [-646, -448, -252, -66], "600 K": [-697, -499, -300, -94], "900 K": [-716, -518, -318, -109]}, "seebeck_coefficient_with_scattering_by_density_of_states_microvolt_per_K": {"300 K": [-602, -405, -212, -37], "600 K": [-668, -470, -271, -68], "900 K": [-695, -497, -297, -89]}, "seebeck_coefficient_by_axis_microvolt_per_K": {"best conducting": {"300 K": [-641, -442, -246, -56], "600 K": [-690, -491, -292, -85], "900 K": [-710, -511, -312, -102]}, "second": {"300 K": [-667, -469, -272, -82], "600 K": [-712, -514, -314, -108], "900 K": [-727, -528, -329, -119]}, "third": {"300 K": [-579, -381, -182, 5], "600 K": [-644, -445, -246, -46], "900 K": [-679, -480, -281, -76]}}, "conductivity_over_relaxation_time_1e18_per_ohm_m_s": {"300 K": [0.0071, 0.071, 0.69, 5.1], "600 K": [0.0045, 0.045, 0.44, 3.2], "900 K": [0.003, 0.03, 0.29, 2.2]}, "conductivity_over_relaxation_time_by_axis_1e18_per_ohm_m_s": {"best conducting": {"300 K": [0.012, 0.12, 1.2, 8.2], "600 K": [0.0074, 0.074, 0.72, 5.1], "900 K": [0.0048, 0.048, 0.46, 3.4]}, "second": {"300 K": [0.0076, 0.076, 0.75, 6.6], "600 K": [0.0055, 0.055, 0.54, 4.4], "900 K": [0.0039, 0.039, 0.38, 3.1]}, "third": {"300 K": [0.0013, 0.013, 0.11, 0.33], "600 K": [0.00049, 0.0049, 0.045, 0.23], "900 K": [0.00027, 0.0026, 0.025, 0.15]}}, "fermi_level_above_the_conduction_band_bottom_eV": {"300 K": [-0.14, -0.08, -0.01, 0.08], "600 K": [-0.33, -0.21, -0.09, 0.05], "900 K": [-0.54, -0.37, -0.19, 0.01]}, "conductivity_mass_in_electron_masses": {"300 K": [4.0, 4.0, 4.1, 5.6], "600 K": [6.3, 6.3, 6.5, 8.7], "900 K": [9.5, 9.5, 9.7, 13]}, "seebeck_mass_in_electron_masses": {"300 K": [3.3, 3.3, 3.2, 2.3], "600 K": [2.4, 2.4, 2.4, 1.7], "900 K": [1.9, 1.9, 1.8, 1.3]}, "highest_power_factor_over_relaxation_time_1e10_W_per_m_K2_s": {"300 K": 5.1, "600 K": 5.1, "900 K": 4.1}, "doping_at_that_power_factor_per_cm3": {"300 K": 3e+20, "600 K": 3e+20, "900 K": 4e+20}, "seebeck_coefficient_at_that_power_factor_microvolt_per_K": {"300 K": -176, "600 K": -196, "900 K": -203}, "gap_of_these_bands_eV": 5.14}, "structure": {"cell": {"a": 9.614, "b": 8.52, "c": 8.169, "beta": 95.06}, "sites": [["Rb", "4g", 0, 0.234, 0], ["Rb", "4i", 0.3382, 0, 0.2608], ["Ta", "4h", 0, 0.1894, 0.5], ["Ta", "4i", 0.2604, 0, 0.6959], ["O", "4i", 0.1227, 0, 0.448], ["O", "4i", 0.3315, 0, 0.909], ["O", "8j", 0.1135, 0.34, 0.3977], ["O", "8j", 0.1197, 0.1672, 0.7111]], "relaxed_in": "r²SCAN", "starting_structure": "a measured one from the Crystallography Open Database"}, "ground_state": {"method": "r²SCAN", "program": "dft", "energy_above_hull_meV_per_atom": 0, "magnetic_order": "none"}, "notes_on_the_results": {"notes": ["The bands are r²SCAN's, corrected by a fit to HSE06's own levels at 37 k-points. Near the edges the fit misses a point that is left out of it by about 2 meV, on average.", "The bands have a gap of 5.14 eV, against a gap of 4.09 eV in r²SCAN with spin–orbit coupling.", "Within 0.3 eV of their bottom, the conduction bands have minima at the zone-boundary point k = (1, 0, 0) (one valley). Here k is in the reciprocal axes of the conventional cell. Valleys with a barrier of under 15 meV between them count as one. Where two bands cross, the interpolation can make the crossing look like a valley.", "The sums count the calculated bands' states within 1.2 eV of the band edges, with BoltzTraP2's limit on the Fermi function's argument (fd._FD_XMAX) set to 60. For the second set, our script finds the mean squared velocity at each energy in bins of 0.005 meV, on up to eight randomly shifted k-meshes.", "BoltzTraP2 interpolated the bands from 175 k-points that symmetry leaves distinct, and misses further points near the edges by about 1 meV. The crystal's lattice planes lie up to 8.1 Å apart, so each k-point near a band edge was put on a line of 16 across the zone, at right angles to those planes. As a check, the sums were repeated with lines of half as many, and with a Fourier series that is smoother from one line to the next, each time with other random shifts. That changes the given tables of Seebeck coefficients and conductivities by 1% or less, with a coefficient's size taken as at least 86 μV/K and at most 500.", "The values without an axis are for grains of all orientations side by side. In so low a symmetry the axes are the conductivity's principal ones, which are found anew at each doping and temperature. It can conduct under 5% as well along the third as it does at best, so the coefficient there is of little use."]}, "run_times": {"this_property": ["r²SCAN+SOC single point with band energies, 4 runs (20 atoms, 32 k-points): from 23 s (bands at 9 k-points) to 50 s (bands at 42 k-points) on 16 vCPUs (Intel Xeon), summing to 2.1 min.", "Gaussian-process model of a hybrid's correction to the bands, 3 runs: 1 to 2 s each on 4 vCPUs (AMD EPYC), summing to 4 s.", "HSE06+SOC single point with band energies, 3 runs (20 atoms, 16 k-points, light settings): from 74 s (bands at 12 k-points) to 2.1 min (bands at 9 k-points) on 32 vCPUs, summing to 4.8 min.", "r²SCAN+SOC single point with band energies, 2 runs (20 atoms, 32 k-points, bands at 67 k-points): 71 s each on 16 vCPUs (Intel Xeon).", "BoltzTraP2, band interpolation and Boltzmann transport, 3 runs (20 atoms, 17 bands): from 16 s (91 irreducible k-points) to 20 s (175 irreducible k-points) on 4 vCPUs (AMD EPYC), summing to 55 s.", "BoltzTraP2, band interpolation and search for valleys (20 atoms, 17 bands, 47 irreducible k-points): 2 s on 4 vCPUs (AMD EPYC).", "Together these used 3.9 vCPU-hours."]}}